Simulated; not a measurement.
{"fragment": "Al(Me-amd)(CH3)2", "formula": "AlC6H15N2", "abbreviations": {"Me-amd": "N,N'-dimethylacetamidinate, C4H9N2"}, "face": "Ru(10-15)", "about": "Part of a network of reactions for the thermal atomic layer deposition of Ru on itself. The slab was cut from the crystal at rev-vdW-DF2's lattice (a = 2.711, c = 4.276 Å), and is 7.2 Å thick, with its lowest 50% of atoms held. It has narrow (0001) terraces, between steps of both close-packed sorts. In rev-vdW-DF2's tests of this slab with Cl, CO and an adatom, a finer k-mesh than the energies' moved an energy of adsorption by up to 0.01 eV (0.6%), a wider cell (where the site was the same) by 0.01 eV (0.6%), and more held layers by 0.13 eV (7.0%), where the percentages are of those energies' mean size.", "method": "Plane-wave PAW DFT. rev-vdW-DF2 made the structures and vibrations, from starts that learned potentials proposed, and r²SCAN+rVV10, optB88-vdW and RPBE are single points on those structures. optB88-vdW is close kin to rev-vdW-DF2, so their agreement shows little, and RPBE has no dispersion, so it binds large fragments too weakly. A star marks what is adsorbed. Each fragment is alone in its cell on a clean face, where a film that grows is crowded and rough. Energies are electronic, with no zero-point energy unless they say so. The slab is Ru80, with its lowest 40 atoms held, in a cell of 1.35 nm² by 25 Å, with a dipole correction. Its k-mesh is 2×2 shifted for structures and 3×3 for energies, which are extrapolated from a Gaussian smearing of 0.2 eV. Each energy had a search for lower electronic states. rev-vdW-DF2's also tested for a magnet, and the other methods have spin only where it found one. Free molecules and solids were relaxed in rev-vdW-DF2 too, in cells and meshes of their own, and each method has one cutoff for them and the slab. Atoms count as bonded within 1.22 times the sum of their covalent radii plus 0.1 Å, and hollows of different stacking aren't told apart. Wavenumbers are with the slab held still, so by the reduced mass the stretch of a bond to one of its atoms is too low, by up to about half where that atom is much the lighter.", "search": "The learned potential PET-MAD relaxed 112 starts, which were made by docking it at random sites. It then tried 96 changes to the lowest. Another learned potential relaxed 144 more starts. DFT relaxed 7 of the proposed structures. Its state came from none of those searches' starts, but from a second search or a saddle's descent.", "known_errors": ["Against 9 binding energies of H, O and small molecules on Ru, Rh and Ir, derived from measurements, the mean absolute error was 0.33 eV (29% of the mean size) in rev-vdW-DF2, 0.49 (43%) in r²SCAN+rVV10, 0.33 (29%) in optB88-vdW and 0.29 (25%) in RPBE. In rev-vdW-DF2, all of them were too strong. RPBE's error is mostly that of NH₃ and two alkanes, which it binds too weakly or not at all. In rev-vdW-DF2, 7 differences between them of over 0.2 eV (0.61 on average) were 25% off, and 100% had the right sign. So rev-vdW-DF2 missed our pass mark (0.2 eV and 25%, with differences under 50% off and 85% right in sign). Trends between faces are barely tested. No measured case had a halogen, a precursor or a large ligand, or was on Mo or a compound.", "In all 26 whole reactions that were checked against tabulated enthalpies (of metal halides, carbonyls and RuO₄), all four methods put the way from the gaseous precursor to the film too far uphill, by a mean 1.6 to 1.9 eV a molecule (47% to 57% of the mean size). Their spread doesn't show this error, and how it's shared among the steps is unknown.", "A random 75 early fragments were searched again, about three times as hard and from another seed. In rev-vdW-DF2 that found a state over 0.1 eV lower (3% of a mean formation energy) in 6 of them, by at most 0.8 eV. The larger ones among them had had about 50 to 65 starts on PET-MAD, where later ones have 112."], "first_starts_that_became_something_else_on_PET-MAD": {"Al(Me-amd)(CH3)* + CH3*": 48, "Al(Me-amd)* + 2 CH3*": 5, "Al(CH3)* + Me-amd* + CH3*": 1}, "adsorption_energy_eV": {"reaction": "Al(Me-amd)(CH3)2(g) → Al(Me-amd)(CH3)2*", "rev-vdW-DF2": -3.15, "r²SCAN+rVV10": -3.68, "optB88-vdW": -2.9, "RPBE": -0.36, "range": "3.32 eV, 132% of their mean size (0.78 eV without RPBE)", "signs": "agree"}, "formation_energy_eV": {"reaction": "Al(solid) + 6 CH4(g) + 2 NH3(g) → Al(Me-amd)(CH3)2* + 7.5 H2(g)", "rev-vdW-DF2": 1.44, "r²SCAN+rVV10": 1.58, "optB88-vdW": 1.39, "RPBE": 5.27, "range": "3.88 eV, 160% of their mean size (0.19 eV without RPBE)", "signs": "agree"}, "desorption": {"about": "Whole, by detailed balance with an ideal gas, assuming that every collision sticks with no barrier, on 15 sites a nm². It may react sooner. The adsorbate's atoms vibrate harmonically on a rigid slab, with imaginary modes and those under 50 cm⁻¹ raised to that, which understates the entropy of what is loosely bound.", "°C": [200, 300, 400], "rev-vdW-DF2_zero_point_change_on_adsorbing_eV": -0.03, "free_energy_of_adsorption_at_10_Pa_eV": {"rev-vdW-DF2": [-1.42, -1.05, -0.68], "r²SCAN+rVV10": [-1.95, -1.58, -1.21], "optB88-vdW": [-1.17, -0.8, -0.43]}, "log10_rate_constant_per_s": {"rev-vdW-DF2": [-11.3, -5.4, -1.3], "r²SCAN+rVV10": [-16.9, -10.1, -5.3], "optB88-vdW": [-8.6, -3.2, 0.6], "range": [8.3, 6.9, 5.9]}, "unbound_at_this_structure_or_too_weakly_bound_for_a_rate_in": ["RPBE"]}, "in_rev-vdW-DF2": {"bonded": "Al to 5 Ru; C to 2 Ru; C to 1 Ru (×2); N to 1 Ru; N to 2 Ru", "bonds_to_the_slab_Å": {"Al1–Ru(s)": [2.52, 2.53, 2.65, 2.75, 2.85], "C2–Ru(s)": [2.41, 2.43], "C6–Ru(s)": [2.27], "N14–Ru(s)": [2.25], "C15–Ru(s)": [2.16], "N20–Ru(s)": [2.05, 2.16]}, "own_bonds_Å": {"Al1–C2": 2.14, "Al1–C6": 2.26, "Al1–N14": 1.93, "C10–N14": 1.48, "N14–C15": 1.47, "C15–C16": 1.52, "C15–N20": 1.41, "N20–C21": 1.47}, "bader_charge_e": 0.06, "bader_charges_e": {"Al1": 2.18, "C2": -0.69, "C6": -0.48, "C10": 0.28, "N14": -1.25, "C15": 0.55, "C16": 0.02, "N20": -1.02, "C21": 0.32}, "work_function_eV": {"clean": 4.87, "with_it": 3.84}, "d_band_centre_of_the_bonded_atoms_when_clean_eV": -1.44, "largest_move_of_a_slab_atom_Å": 0.13, "wavenumbers_cm-1": "102 107 127 128 159 168 177 188 199 212 224 235 241 256 276 279 295 306 348 361 376 386 389 419 508 529 573 588 631 641 645 759 897 990 1007 1029 1071 1079 1099 1137 1161 1204 1218 1234 1270 1343 1356 1367 1376 1378 1391 1415 1419 1426 1432 1442 1447 2632 2721 2751 2870 2879 2882 2914 2926 2942 2947 2966 2982 2998 3020 3062", "poses_and_their_eV_above_it_on_the_structures_mesh": [["Al to 5 Ru; C to 2 Ru; C to 1 Ru (×2); N to 1 Ru; N to 2 Ru", 0.0], ["Al to 4 Ru; C to 1 Ru; N to 1 Ru (×2)", 0.13]], "structure_Å": "Al1 0.00 0.00 0.75; C2 1.74 0.30 1.97; H3 1.06 0.25 2.85; H4 2.52 -0.48 2.18; H5 2.26 1.29 2.11; C6 -0.77 -2.05 1.30; H7 -0.20 -1.55 2.14; H8 -1.73 -2.30 1.78; H9 -0.17 -2.97 1.17; C10 -1.12 2.33 2.19; H11 -1.01 2.07 3.26; H12 -0.19 2.78 1.82; H13 -1.92 3.09 2.08; N14 -1.43 1.13 1.39; C15 -2.69 0.50 1.78; C16 -2.67 -0.22 3.12; H17 -2.88 0.48 3.94; H18 -1.70 -0.67 3.32; H19 -3.43 -1.02 3.17; N20 -3.86 1.24 1.50; C21 -5.00 1.22 2.43; H22 -5.28 0.20 2.73; H23 -5.86 1.68 1.92; H24 -4.76 1.81 3.33; Ru(s) 0.78 0.21 -1.64; Ru(s) -1.31 -1.48 -0.83; Ru(s) -1.64 1.36 -0.84; Ru(s) 2.47 -0.98 0.06; Ru(s) 2.15 1.74 0.05; Ru(s) -3.58 -0.24 -0.05; Ru(s) -3.94 2.46 -0.14"}, "doubts": ["Some of these results are doubtful; see the notes after them."], "notes_on_the_results": {"doubts": ["In DFT 5 of its 7 starts didn't stay whole, and the lowest of those became Al(Me-amd)(CH3)* + CH3*, so this minimum may be a high and short-lived one, whose energy is no guide to how strongly the face binds it."]}, "run_times": ["a search for a fragment's poses with the learned potential PET-MAD (104 atoms): 2,134 s on 16 vCPUs (Intel Xeon).", "relaxations with a learned potential, and not DFT (104 atoms): 63 s on one shared H100.", "rev-vdW-DF2 relaxation of a slab, 8 runs (80 to 104 atoms): 42 to 585 s each on 16 vCPUs (AMD EPYC, Intel Xeon).", "rev-vdW-DF2 single point on a slab, with a search for lower electronic states, 3 runs (80 to 104 atoms): 31 to 442 s each on 16 vCPUs (AMD EPYC).", "r²SCAN+rVV10 single point on a slab, with a search for lower electronic states, 2 runs (80 to 104 atoms): 170 to 268 s each on 16 vCPUs (AMD EPYC).", "optB88-vdW single point on a slab, with a search for lower electronic states, 2 runs (80 to 104 atoms): 45 to 83 s each on 16 vCPUs (AMD EPYC).", "RPBE single point on a slab, with a search for lower electronic states, 2 runs (80 to 104 atoms): 39 to 65 s each on 16 vCPUs (AMD EPYC).", "rev-vdW-DF2 force constants of an adsorbate by finite differences in the DFT code, 4 runs (104 atoms): 778 to 1,217 s each on 16 vCPUs (AMD EPYC, Intel Xeon)."]}